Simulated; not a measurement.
{"material": "amorphous SiO₂/largely crystalline HfO₂ with an oxide layer of 75% Gd and 25% V", "family": "dipole layers between amorphous silica and largely crystalline hafnia", "design": {"dopant": "V", "codopant": "Gd", "share": 75}, "added_cations_1e14_per_cm2": {"Gd": 5.44, "V": 1.81}, "method": "Learned potentials made this structure. NEP89 quenched the two films, and PET-MAD relaxed them, and then, with every mass set to 25 u, melted the middle of the stack at 5000 K, held it at 3200 K for 4.5 ps, cooled it to 1400 K in 9 ps and then to 100 K, and relaxed it. r²SCAN in VASP at 420 eV (PAW, Γ point, dipole correction) then relaxed it for up to 12 steps, towards 0.12 eV/Å. Atoms tagged 0 stayed where the potentials put them, and those tagged 2 moved as one body. A threshold shift is the vacuum step of a blank, which is the same stack with a layer of HfO₂, less this stack's. The learned potential is poor for open 4f shells, so it melted Y in place of Gd, and only the DFT relaxation tells the two apart. There Gd is trivalent, with its 4f electrons held in the core, so their levels are left out of the gap. Our DFT code has no PAW file of Eu, Gd or Yb with 4f in the core, so VASP calculated these cells. The undoped ones are our DFT code's.", "check_against_measurements": "This method missed its check: for six elements, differences between mean shifts were 0.32 V off, where 0.25 was allowed and predicting no change gives 0.44. That supports a large change's direction, and not its size. The other quantities are unchecked. Measured with Gd alone, in other stacks: about −0.35 V from a cap of unknown dose, though +0.11 V without the gate's silicon overlayer (Caraveo-Frescas et al., Applied Physics Letters, 2012). No measured shift was compared for V.", "limits": "There is no silicon channel, gate metal or fixed charge, and the layer was put at the interface by hand. The potentials have no explicit long-range electrostatics. PET-MAD's energies favour large dipoles more than r²SCAN's do, so it probably exaggerates differences between layers. The slab's free faces can set its gap. The melt's height is fixed by an assumed volume for each oxide, which the added thickness mostly repeats.", "note": "This is one small glass. Its step scatters from glass to glass by 0.6 to 1.2 V, depending on the layer, so only the mean of many is a prediction. A state's shares are of its weight inside VASP's PAW spheres, and another division would give other shares.", "zero_of_the_shifts": "The blank only adds HfO₂ to HfO₂, which should shift nothing, yet its vacuum step lies 0.26 ± 0.05 V from that of the stack with no layer, for an unknown cause. So the zero of these shifts is unsure by about that much, and those from the blank were mostly more negative than the measured ones.", "threshold_shift_of_all_cells_V": {"mean": -0.349, "standard_error": 0.066, "cells": 128, "mean_from_the_stack_with_no_layer": -0.084}, "r2SCAN": {"vacuum_step_hafnia_less_silica_eV": -0.303, "slab_gap_eV": 2.014, "highest_filled_state_shares": {"Si": 0.0, "O": 0.92, "Hf": 0.07, "Gd": 0.0, "V": 0.0}, "lowest_empty_state_shares": {"Si": 0.01, "O": 0.19, "Hf": 0.0, "Gd": 0.01, "V": 0.79}, "threshold_shift_V": -1.48, "largest_force_left_eV_per_angstrom": 0.237, "dopants": {"Gd": {"effective_coordination_number": 5.01, "oxygen_bond_angstrom": 2.279, "share_of_its_oxygens_on_Si": 0.44, "share_of_its_oxygens_on_Hf": 0.48}, "V": {"effective_coordination_number": 4.16, "oxygen_bond_angstrom": 1.754, "share_of_its_oxygens_on_Si": 0.33, "share_of_its_oxygens_on_Hf": 0.33}}, "Si_O_Si_bridges": 40, "oxygens_on_one_Si": 16, "O_O_bonds": 0}, "structure_from_the_learned_potentials": {"cell_angstrom": [10.5, 10.5, 30.0], "elements": "Si Si Si O O Si O Si O O O O O Si O Si O Si O O O Si O O Si O O O O O Si Si Si O Si Si O Si O O O O Si O Si O O O O O Si Si O O O Si Si O O O Si O O Si O O O O O O O O O O Hf O Hf Hf Hf O O Hf O O O O O O Hf Hf O Hf Hf O O Hf Hf O O Hf Hf Hf O O O Hf O Hf O Hf Hf O O O O O Hf O O Hf O O O O O O O O O O Hf O O O O O Hf O O Hf O O O Hf O O O O O O Gd O Gd V Gd Gd Gd O O Gd O O O O V O", "tags": "0111111110000101010111011111001000110011111001111100000000010000100101112111222211211221122121221212212121112212111211221111212112112221212222211111111111111111111111", "positions_angstrom": [[6.223, 4.49, 6.763], [5.705, 4.623, 9.672], [8.939, 1.977, 11.112], [10.0, 0.898, 11.794], [8.188, 9.835, 13.255], [1.064, 4.701, 11.486], [0.906, 4.801, 9.842], [9.53, 6.89, 11.631], [0.331, 7.785, 11.278], [4.187, 0.811, 6.112], [7.568, 8.087, 6.214], [6.368, 3.982, 8.29], [7.666, 4.291, 6.015], [5.476, 9.015, 16.093], [9.73, 7.758, 7.695], [4.859, 2.262, 11.646], [4.166, 2.169, 8.306], [7.03, 2.496, 13.368], [9.373, 4.705, 7.949], [8.315, 2.76, 12.379], [4.374, 1.068, 10.637], [1.991, 9.335, 13.177], [4.89, 8.663, 6.567], [3.771, 5.484, 15.34], [8.738, 1.959, 15.587], [8.736, 7.071, 10.203], [6.792, 8.884, 10.748], [5.973, 1.566, 12.575], [3.679, 10.112, 8.406], [10.27, 10.38, 7.422], [7.251, 10.226, 9.696], [9.988, 9.17, 8.436], [6.169, 7.696, 7.023], [6.127, 0.39, 8.588], [7.169, 7.354, 9.969], [3.586, 6.303, 10.818], [9.416, 6.224, 5.665], [9.2, 7.764, 6.16], [9.488, 3.027, 10.025], [2.528, 5.436, 11.768], [5.55, 9.36, 14.545], [10.228, 5.473, 12.067], [1.553, 8.462, 10.458], [8.571, 9.499, 9.113], [10.389, 3.931, 8.962], [2.498, 7.979, 13.832], [7.76, 1.028, 10.489], [6.63, 5.845, 10.249], [2.743, 7.438, 10.052], [9.953, 1.118, 14.698], [9.216, 4.729, 6.319], [3.746, 9.859, 6.786], [6.428, 7.874, 8.646], [5.076, 3.48, 6.157], [2.205, 9.547, 6.245], [0.645, 10.102, 6.089], [0.906, 2.618, 6.42], [0.977, 9.071, 9.056], [0.717, 1.18, 5.617], [4.228, 5.336, 9.644], [3.995, 2.358, 6.686], [5.842, 6.102, 6.724], [2.51, 2.918, 6.294], [4.596, 0.791, 9.068], [5.61, 3.443, 10.778], [0.59, 2.769, 8.04], [10.373, 3.712, 5.743], [2.165, 9.486, 11.543], [10.183, 8.895, 5.394], [4.371, 7.8, 16.404], [6.533, 3.979, 13.739], [3.804, 2.976, 12.634], [9.804, 4.701, 22.784], [6.798, 9.205, 19.517], [5.663, 6.227, 16.457], [4.346, 8.512, 20.108], [1.055, 0.566, 23.077], [6.304, 8.474, 24.174], [2.8, 3.228, 24.176], [6.304, 9.948, 22.784], [6.872, 8.193, 16.554], [10.026, 2.176, 20.517], [6.303, 1.976, 22.591], [1.081, 0.803, 21.026], [2.939, 6.138, 18.898], [4.552, 1.931, 24.549], [1.054, 1.936, 24.549], [4.6, 0.771, 20.914], [6.134, 2.238, 20.526], [9.804, 3.23, 24.176], [2.805, 9.951, 22.79], [7.976, 5.183, 19.009], [6.301, 3.227, 24.176], [9.768, 6.945, 15.466], [1.054, 7.184, 24.55], [9.807, 8.479, 24.178], [4.791, 10.178, 19.071], [2.804, 1.978, 22.59], [1.593, 5.21, 16.708], [4.553, 0.564, 23.076], [4.551, 5.813, 23.069], [8.13, 0.24, 18.68], [6.307, 7.225, 22.587], [4.6, 6.063, 20.959], [8.05, 1.932, 24.547], [0.95, 9.858, 18.582], [6.214, 1.166, 18.878], [2.722, 1.9, 20.418], [8.055, 7.181, 24.543], [1.053, 5.818, 23.073], [6.173, 7.484, 20.428], [1.05, 4.378, 24.602], [7.76, 6.166, 20.741], [9.334, 3.795, 19.475], [1.216, 5.944, 20.955], [4.552, 4.372, 24.597], [8.841, 7.52, 17.03], [4.288, 3.251, 20.553], [9.81, 1.98, 22.592], [2.804, 8.477, 24.176], [1.319, 8.595, 19.949], [6.249, 6.41, 14.484], [8.411, 7.068, 12.779], [8.07, 1.227, 20.703], [8.052, 4.374, 24.598], [9.601, 6.327, 18.442], [9.806, 9.951, 22.789], [7.423, 1.67, 14.673], [0.308, 9.289, 13.442], [6.303, 4.698, 22.784], [2.654, 7.294, 20.509], [5.09, 10.157, 17.122], [4.555, 7.179, 24.542], [2.802, 7.228, 22.589], [9.814, 7.23, 22.59], [9.166, 3.496, 15.467], [8.052, 5.813, 23.071], [10.066, 0.927, 18.975], [2.8, 4.7, 22.787], [8.053, 0.563, 23.076], [4.556, 9.621, 24.601], [8.052, 9.623, 24.602], [1.056, 9.626, 24.606], [4.497, 4.803, 19.265], [8.386, 1.261, 16.985], [4.712, 6.759, 11.913], [1.028, 3.278, 12.154], [2.868, 3.587, 18.317], [1.446, 8.888, 17.008], [7.649, 5.663, 16.819], [1.956, 2.198, 13.72], [4.852, 4.532, 17.251], [4.653, 5.075, 13.424], [3.002, 4.218, 16.649], [2.178, 7.293, 15.83], [8.434, 5.364, 14.591], [0.893, 4.995, 19.02], [2.728, 2.95, 15.607], [9.339, 9.206, 18.057], [6.459, 8.214, 13.076], [2.478, 0.216, 13.785], [2.81, 0.464, 18.924], [1.24, 3.233, 20.319], [5.996, 6.383, 18.711], [9.656, 0.026, 13.318], [6.48, 3.894, 19.496]]}, "structure_after_r2SCAN": {"cell_angstrom": [10.5, 10.5, 30.0], "elements": "Si Si Si O O Si O Si O O O O O Si O Si O Si O O O Si O O Si O O O O O Si Si Si O Si Si O Si O O O O Si O Si O O O O O Si Si O O O Si Si O O O Si O O Si O O O O O O O O O O Hf O Hf Hf Hf O O Hf O O O O O O Hf Hf O Hf Hf O O Hf Hf O O Hf Hf Hf O O O Hf O Hf O Hf Hf O O O O O Hf O O Hf O O O O O O O O O O Hf O O O O O Hf O O Hf O O O Hf O O O O O O Gd O Gd V Gd Gd Gd O O Gd O O O O V O", "tags": "0111111110000101010111011111001000110011111001111100000000010000100101112111222211211221122121221212212121112212111211221111212112112221212222211111111111111111111111", "positions_angstrom": [[6.223, 4.49, 6.763], [5.738, 4.649, 9.674], [8.893, 2.051, 11.094], [9.977, 1.033, 11.819], [8.338, 9.977, 13.446], [1.054, 4.786, 11.493], [0.89, 4.815, 9.846], [9.58, 7.035, 11.636], [0.382, 7.935, 11.326], [4.187, 0.811, 6.112], [7.568, 8.087, 6.214], [6.368, 3.982, 8.29], [7.666, 4.291, 6.015], [5.633, 9.607, 16.02], [9.73, 7.758, 7.695], [4.869, 2.347, 11.652], [4.166, 2.169, 8.306], [7.063, 2.738, 13.342], [9.373, 4.705, 7.949], [8.26, 2.961, 12.251], [4.45, 1.104, 10.648], [2.196, 9.618, 13.077], [4.89, 8.663, 6.567], [3.942, 6.13, 15.448], [8.933, 2.331, 15.498], [8.767, 7.15, 10.216], [6.798, 8.927, 10.73], [5.978, 1.746, 12.659], [3.679, 10.112, 8.406], [10.27, 10.38, 7.422], [7.256, 10.25, 9.686], [9.988, 9.17, 8.436], [6.169, 7.696, 7.023], [6.127, 0.39, 8.588], [7.187, 7.386, 9.976], [3.614, 6.341, 10.822], [9.416, 6.224, 5.665], [9.2, 7.764, 6.16], [9.482, 3.029, 9.98], [2.503, 5.536, 11.761], [5.621, 9.829, 14.446], [10.249, 5.61, 12.064], [1.608, 8.537, 10.455], [8.571, 9.499, 9.113], [10.389, 3.931, 8.962], [2.747, 8.306, 13.784], [7.752, 1.041, 10.498], [6.693, 5.86, 10.225], [2.777, 7.488, 10.056], [10.167, 1.443, 14.687], [9.216, 4.729, 6.319], [3.746, 9.859, 6.786], [6.428, 7.874, 8.646], [5.076, 3.48, 6.157], [2.205, 9.547, 6.245], [0.645, 10.102, 6.089], [0.906, 2.618, 6.42], [0.977, 9.071, 9.056], [0.717, 1.18, 5.617], [4.259, 5.367, 9.654], [3.995, 2.358, 6.686], [5.842, 6.102, 6.724], [2.51, 2.918, 6.294], [4.596, 0.791, 9.068], [5.671, 3.451, 10.738], [0.59, 2.769, 8.04], [10.373, 3.712, 5.743], [2.262, 9.637, 11.435], [10.183, 8.895, 5.394], [4.539, 8.418, 16.42], [6.56, 4.205, 13.761], [3.813, 3.156, 12.564], [9.97, 5.447, 22.678], [6.998, 9.83, 19.417], [5.803, 6.824, 16.466], [4.532, 9.192, 19.974], [1.221, 1.312, 22.971], [6.47, 9.221, 24.068], [2.966, 3.974, 24.07], [6.47, 10.694, 22.679], [7.042, 8.771, 16.423], [10.19, 2.83, 20.43], [6.47, 2.722, 22.486], [1.263, 1.494, 20.923], [3.135, 6.775, 18.776], [4.718, 2.677, 24.443], [1.22, 2.682, 24.444], [4.764, 1.452, 20.8], [6.308, 2.878, 20.437], [9.97, 3.976, 24.071], [2.971, 10.697, 22.685], [8.134, 5.84, 18.976], [6.467, 3.973, 24.07], [9.95, 7.473, 15.468], [1.22, 7.93, 24.444], [9.973, 9.225, 24.072], [4.933, 10.868, 18.957], [2.97, 2.725, 22.485], [1.73, 5.683, 16.628], [4.72, 1.31, 22.97], [4.718, 6.559, 22.964], [8.306, 0.825, 18.654], [6.473, 7.971, 22.481], [4.758, 6.763, 20.865], [8.216, 2.678, 24.442], [1.12, 10.545, 18.452], [6.408, 1.795, 18.802], [2.886, 2.596, 20.312], [8.221, 7.928, 24.437], [1.219, 6.564, 22.968], [6.339, 8.166, 20.347], [1.216, 5.124, 24.497], [7.918, 6.856, 20.675], [9.467, 4.436, 19.405], [1.412, 6.657, 20.855], [4.718, 5.119, 24.492], [8.985, 8.14, 16.968], [4.469, 3.913, 20.499], [9.976, 2.727, 22.487], [2.971, 9.223, 24.07], [1.569, 9.247, 19.746], [6.357, 6.734, 14.501], [8.492, 7.298, 12.786], [8.236, 1.875, 20.648], [8.218, 5.12, 24.493], [9.738, 6.986, 18.397], [9.972, 10.697, 22.684], [7.636, 1.942, 14.602], [0.532, 9.564, 13.46], [6.469, 5.444, 22.678], [2.86, 7.96, 20.398], [5.306, 10.798, 17.017], [4.721, 7.926, 24.437], [2.969, 7.974, 22.484], [9.981, 7.976, 22.484], [9.36, 3.864, 15.334], [8.219, 6.559, 22.966], [10.222, 1.559, 18.908], [2.967, 5.447, 22.682], [8.22, 1.309, 22.971], [4.722, 10.367, 24.495], [8.218, 10.369, 24.496], [1.222, 10.373, 24.5], [4.684, 5.446, 19.236], [8.558, 1.747, 16.929], [4.742, 6.787, 11.907], [1.006, 3.393, 12.221], [3.075, 4.138, 18.275], [1.646, 9.676, 16.833], [7.812, 6.254, 16.815], [2.019, 2.461, 13.843], [5.057, 5.098, 17.248], [4.638, 5.228, 13.567], [3.227, 4.785, 16.613], [2.309, 7.858, 15.866], [8.566, 5.803, 14.65], [1.039, 5.658, 18.946], [3.182, 3.599, 15.381], [9.531, 9.817, 17.967], [6.48, 8.479, 13.09], [2.707, 0.522, 13.6], [2.988, 1.147, 18.817], [1.382, 3.892, 20.221], [6.166, 7.021, 18.658], [9.793, 0.229, 13.388], [6.645, 4.556, 19.468]]}, "run_times": ["melt and quench of 2 cells with the learned potential PET-MAD, 64 runs (166 atoms): 2,123 to 7,068 s each on 4 vCPUs (AMD EPYC, Intel Xeon).", "r²SCAN relaxation in VASP, 128 runs (166 atoms): 1,186 to 7,533 s each on 16 vCPUs (AMD EPYC, Intel Xeon).", "HSE06 single point in VASP, 4 runs (166 atoms): 1,596 to 2,105 s each on 16 vCPUs (AMD EPYC)."]}